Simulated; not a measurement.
{"formula": "Sc4RuPd2In", "space_group": "R-3m", "property": "Mössbauer parameters", "of": {"nucleus": "99Ru"}, "method": {"name": "r²SCAN", "program": "dft", "known_error": "In our tests its isomer shifts missed 11 measured ones by 0.06 mm/s on average, of a range of 1.9."}, "notes": ["The parameters are for atoms at rest. Velocities are for the γ ray of 89.4 keV. The coupling is eQVzz, for the excited level's tabulated quadrupole moment Q of +231 mb (Stone, IAEA, INDC(NDS)-0833, 2021).", "The isomer shift is against Ru metal, from the density at the nucleus by a straight line that is fitted to the measured shifts of 11 sites. Four of those are complex ions, which we calculated in salts of our own choice. We haven't compared this nucleus's calculated couplings with measured ones.", "Spin–orbit coupling is left out, which can move the gradients at and beside In. In our tests it moved some heavy elements' by next to nothing, and Bi's in Bi₂Se₃ by over half."], "values": {"sites": {"Ru": {"isomer_shift_mm_per_s": 0.07, "quadrupole_coupling_mm_per_s": 0.33, "Vzz_1e21_V_per_m2": 4.21, "asymmetry": 0, "Vzz_axis": "along c (towards a neighbouring Sc)"}}}, "structure": {"cell": {"a": 4.708, "c": 23.222}, "sites": [["Sc", "6c", 0, 0, 0.1152], ["Sc", "6c", 0, 0, 0.3682], ["Ru", "3a", 0, 0, 0], ["Pd", "6c", 0, 0, 0.2488], ["In", "3b", 0, 0, 0.5]], "relaxed_in": "r²SCAN", "starting_structure": "a calculated one from the Alexandria database"}, "ground_state": {"method": "r²SCAN", "program": "dft", "energy_above_hull_meV_per_atom": 63, "magnetic_order": "none"}, "notes_on_the_results": {"notes": ["By Löwdin's projections, Ru's d orbitals hold 7.63 electrons, and dxy + dx²−y² − (dxz + dyz)/2 − dz² is +0.05, with z along the axis of Vzz. These counts move charge from anions to cations, so they compare only between sites with like neighbours, and to about 0.03 electron. A positive imbalance makes Vzz more positive, but uneven p orbitals, which aren't counted, often outweigh it."]}, "run_times": {"this_property": ["r²SCAN single point with electric field gradients, 2 runs (8 atoms): 8 s (1,372 k-points) and 16 s (2,916 k-points) on 16 vCPUs (AMD EPYC).", "r²SCAN single point (8 atoms, 784 k-points): 22 s on 4 vCPUs (AMD EPYC).", "Together these used 7.9 vCPU-minutes."]}}